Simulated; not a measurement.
{"conductor": "Mo (bcc)", "space_group": "Im-3m (229)", "shape": "a free-standing (111) film", "atoms_in_the_bare_cut's_repeat": "Mo5", "nominal_thickness_nm_at_r²SCAN's_lattice": 0.46, "series": ["The (111) films of Mo (bcc)"], "about": "The ballistic conductance counts the channels that are open along the current, with the atoms at rest. It's the most that this perfect periodic structure could pass, with ideal contacts, and isn't a resistivity: a real line conducts far less once it's longer than a mean free path, and roughness can scatter its surface's states most.", "method": "Plane-wave PAW DFT in VASP, in r²SCAN, PBEsol, RPBE and PBEsol+SOC, at 450 eV, with the datasets Mo_pv, about 15 Å of vacuum and no dipole correction. The structure is r²SCAN's, and in PBEsol and RPBE it's scaled evenly to that method's own bulk volume, without being relaxed again. PBEsol+SOC adds spin–orbit coupling to PBEsol's converged potential, without further self-consistency. The self-consistent run, which gives the work function, has a Gaussian smearing of 0.06 eV, and k-points that span 60 Å or more. In its fixed potential we took the bands and their slopes at 556 k-points in r²SCAN, on a mesh that is 3 times as fine near the Fermi level. Our own script then continued each level linearly across its cell of that mesh, found the chemical potential at 300 K, and averaged the number of open channels over the electrons' energies. The bulk's values are calculated likewise, along the same direction. The nominal thickness is that of a layer that holds the conductor's atoms at the bulk's mean volume for an atom. The excess energy is at 0 K, over as much of the bulk crystal as its atoms make. 1 fΩ m² is 10⁻¹⁵ Ω m², and one quantum is 77.5 µS.", "structure_found_by": "It's a flat cut through the crystal. It keeps r²SCAN's bulk lattice along its plane, in the shortest repeat. PBEsol relaxed all its atoms, both as cut and from a shaken start with no symmetry. The shaken one ended no lower, to within 4 meV, so r²SCAN then relaxed the other. Longer repeats and other packings weren't searched, so it needn't be the lowest form, and a real film might reconstruct or break up. r²SCAN's relaxation has 0.1 eV of smearing, and k-points that span 40 Å or more. With those it also tried a start with parallel moments and one with mixed signs. No moment of 0.1 μB stayed that lowers the cell by 3 meV, so the final runs start with no spin.", "tests": "Our sums gave free electrons' exact conductance within 1% in one, two and three dimensions, but they can miscount at a node or a small gap, usually upwards, unless the mesh there is very fine. Several metals' bulk conductances are within about 1% of those that a second code, our DFT code, gave by another method, and CoSi's and CuAl2's within 3%. A finer mesh moved most tested bulks' by at most about 1%. In seven films, of Cu, Ru, Mo, NiAl, MoP, CoSi and NbAs, a cutoff of 600 eV, 5 Å more vacuum, denser k-points or a finer mesh for the bands moved r²SCAN's conductance by at most 1.1%, its excess energy by 0.4% and its work function by 0.03 eV (0.7%). ", "lab_check": "The conductance hasn't been checked against measurements. The work functions missed our check, on 24 clean faces of ten elements, in films of 1.5 nm or more, against Derry, Kern and Worth's recommended values (as arXiv:1902.07811 quotes them). On average r²SCAN's were 0.28 eV (5.9%) off, PBEsol's 0.20 eV (4.2%) and RPBE's 0.41 eV (8.7%), mostly too low, where our mark was 5%. Their changes between faces were 38 to 43% off, against a mark of 35%, though about 89% had the right sign.", "doubts": ["Some of these results are doubtful; see the notes after them."], "results": {"r²SCAN": {"ballistic_conductance_along": {"[10-1]": {"in_quanta_of_2e2_over_h_per_nm_of_width": 1.35, "per_area_of_the_cross_section_per_fOhm_m2": 0.23, "the_bulk's_per_fOhm_m2": 1.15, "over_the_bulk's": 0.2, "quanta_with_the_chemical_potential_shifted_by_eV": {"-0.2": 3.86, "-0.1": 4.07, "+0.1": 1.1, "+0.2": 1.29}, "conductivity_over_the_bulk's_if_all_states_had_one_lifetime": 0.0541}, "[1-21]": {"in_quanta_of_2e2_over_h_per_nm_of_width": 1.33, "per_area_of_the_cross_section_per_fOhm_m2": 0.226, "the_bulk's_per_fOhm_m2": 1.19, "over_the_bulk's": 0.189, "quanta_with_the_chemical_potential_shifted_by_eV": {"-0.2": 3.94, "-0.1": 4.11, "+0.1": 1.06, "+0.2": 1.25}, "conductivity_over_the_bulk's_if_all_states_had_one_lifetime": 0.0541}}, "density_of_states_at_the_chemical_potential_per_eV_and_atom_of_the_conductor": 0.688, "the_bulk's_density_of_states": 0.543, "work_function_eV": 3.87, "excess_energy_eV_per_atom": 1.366, "excess_energy_per_nominal_surface_J_m2": 3.17}, "PBEsol": {"lengths_scaled_by": 0.992, "ballistic_conductance_along": {"[10-1]": {"in_quanta_of_2e2_over_h_per_nm_of_width": 1.61, "per_area_of_the_cross_section_per_fOhm_m2": 0.276, "the_bulk's_per_fOhm_m2": 1.23, "over_the_bulk's": 0.224, "quanta_with_the_chemical_potential_shifted_by_eV": {"-0.2": 4.35, "-0.1": 4.82, "+0.1": 1.07, "+0.2": 1.28}, "conductivity_over_the_bulk's_if_all_states_had_one_lifetime": 0.0713}, "[1-21]": {"in_quanta_of_2e2_over_h_per_nm_of_width": 1.56, "per_area_of_the_cross_section_per_fOhm_m2": 0.268, "the_bulk's_per_fOhm_m2": 1.28, "over_the_bulk's": 0.209, "quanta_with_the_chemical_potential_shifted_by_eV": {"-0.2": 4.43, "-0.1": 4.85, "+0.1": 1.03, "+0.2": 1.25}, "conductivity_over_the_bulk's_if_all_states_had_one_lifetime": 0.0713}}, "density_of_states_at_the_chemical_potential_per_eV_and_atom_of_the_conductor": 0.7, "the_bulk's_density_of_states": 0.584, "work_function_eV": 3.95, "excess_energy_eV_per_atom": 1.407, "excess_energy_per_nominal_surface_J_m2": 3.32}, "RPBE": {"lengths_scaled_by": 1.0062, "ballistic_conductance_along": {"[10-1]": {"in_quanta_of_2e2_over_h_per_nm_of_width": 1.47, "per_area_of_the_cross_section_per_fOhm_m2": 0.249, "the_bulk's_per_fOhm_m2": 1.17, "over_the_bulk's": 0.213, "quanta_with_the_chemical_potential_shifted_by_eV": {"-0.2": 4.03, "-0.1": 4.38, "+0.1": 1.08, "+0.2": 1.33}, "conductivity_over_the_bulk's_if_all_states_had_one_lifetime": 0.0668}, "[1-21]": {"in_quanta_of_2e2_over_h_per_nm_of_width": 1.43, "per_area_of_the_cross_section_per_fOhm_m2": 0.243, "the_bulk's_per_fOhm_m2": 1.21, "over_the_bulk's": 0.201, "quanta_with_the_chemical_potential_shifted_by_eV": {"-0.2": 4.13, "-0.1": 4.46, "+0.1": 1.05, "+0.2": 1.31}, "conductivity_over_the_bulk's_if_all_states_had_one_lifetime": 0.0668}}, "density_of_states_at_the_chemical_potential_per_eV_and_atom_of_the_conductor": 0.74, "the_bulk's_density_of_states": 0.602, "work_function_eV": 3.7, "excess_energy_eV_per_atom": 1.209, "excess_energy_per_nominal_surface_J_m2": 2.78}, "PBEsol+SOC": {"lengths_scaled_by": 0.992, "ballistic_conductance_along": {"[10-1]": {"in_quanta_of_2e2_over_h_per_nm_of_width": 1.58, "per_area_of_the_cross_section_per_fOhm_m2": 0.272, "the_bulk's_per_fOhm_m2": 1.22, "over_the_bulk's": 0.222, "quanta_with_the_chemical_potential_shifted_by_eV": {"-0.2": 4.3, "-0.1": 4.73, "+0.1": 1.06, "+0.2": 1.27}, "conductivity_over_the_bulk's_if_all_states_had_one_lifetime": 0.0703}, "[1-21]": {"in_quanta_of_2e2_over_h_per_nm_of_width": 1.54, "per_area_of_the_cross_section_per_fOhm_m2": 0.264, "the_bulk's_per_fOhm_m2": 1.27, "over_the_bulk's": 0.209, "quanta_with_the_chemical_potential_shifted_by_eV": {"-0.2": 4.38, "-0.1": 4.78, "+0.1": 1.03, "+0.2": 1.26}, "conductivity_over_the_bulk's_if_all_states_had_one_lifetime": 0.0703}}, "density_of_states_at_the_chemical_potential_per_eV_and_atom_of_the_conductor": 0.698, "the_bulk's_density_of_states": 0.583}}, "agreement_on_the_conductance_per_area": {"[10-1]": {"range_across_methods_as_percent_of_their_mean": 18, "it_is": "below the bulk's in every method"}, "[1-21]": {"range_across_methods_as_percent_of_their_mean": 17, "it_is": "below the bulk's in every method"}}, "inside_the_film": {"about": "In r²SCAN. The shares of the conductance along [10-1] weigh each state by its projections on the atoms' spheres, which favour d orbitals.", "layers": 5, "spacings_of_the_top_layers_in_the_bulk_and_here_A": [[0.911, 0.708], [0.91, 0.845], [0.911, 0.845]], "percent_of_the_conductance_by_layer_from_the_top": [["Mo", 30.2], ["Mo", 14.1], ["Mo", 11.4], ["Mo", 14.1], ["Mo", 30.2]]}, "structure_in_r²SCAN": {"repeat_A": [[4.4605, 0.0, 0.0], [2.2303, 3.8629, 0.0]], "currents'_directions": {"[10-1]": [1.0, 0.0, 0.0], "[1-21]": [0.0, -1.0, 0.0]}, "atoms_A": [["Mo", 2.23, 1.288, 7.747], ["Mo", 0.0, 0.0, 8.455], ["Mo", 4.461, 2.575, 9.3], ["Mo", 2.23, 1.288, 10.145], ["Mo", 0.0, 0.0, 10.853]]}, "notes_on_the_results": {"doubts": ["In r²SCAN, PBEsol, RPBE and PBEsol+SOC the conductance changes by over half within 0.1 eV of the chemical potential, so a small error in the levels would move it much."]}, "run_times": ["r²SCAN relaxation of a bulk crystal, in VASP, 2 runs (1 atoms): 13 to 24 s each on 16 vCPUs (AMD EPYC).", "r²SCAN bands of a bulk crystal, in VASP (1 atoms): 185 s on 16 vCPUs (AMD EPYC).", "PBEsol relaxation of a bulk crystal, in VASP, 2 runs (1 atoms): 6 to 12 s each on 16 vCPUs (AMD EPYC).", "PBEsol bands of a bulk crystal, in VASP (1 atoms): 104 s on 16 vCPUs (AMD EPYC).", "RPBE relaxation of a bulk crystal, in VASP, 2 runs (1 atoms): 9 to 10 s each on 16 vCPUs (AMD EPYC).", "RPBE bands of a bulk crystal, in VASP (1 atoms): 79 s on 16 vCPUs (AMD EPYC).", "PBEsol bands with spin–orbit coupling of a bulk crystal, in VASP (1 atoms): 336 s on 16 vCPUs (AMD EPYC).", "PBEsol relaxation of a film, in VASP, 2 runs (5 atoms): 62 to 376 s each on 16 vCPUs (AMD EPYC).", "r²SCAN relaxation of a film, in VASP (5 atoms): 136 s on 16 vCPUs (Intel Xeon).", "r²SCAN single point of a film, in VASP, 2 runs (5 atoms): 221 to 408 s each on 16 vCPUs (AMD EPYC).", "r²SCAN bands of a film, in VASP (5 atoms): 1,712 s on 16 vCPUs (Intel Xeon).", "r²SCAN single point of a bulk crystal, in VASP (1 atoms): 40 s on 16 vCPUs (AMD EPYC).", "PBEsol bands of a film, in VASP (5 atoms): 725 s on 16 vCPUs (AMD EPYC).", "PBEsol single point of a bulk crystal, in VASP (1 atoms): 35 s on 16 vCPUs (AMD EPYC).", "RPBE bands of a film, in VASP (5 atoms): 727 s on 16 vCPUs (AMD EPYC).", "RPBE single point of a bulk crystal, in VASP (1 atoms): 20 s on 16 vCPUs (AMD EPYC).", "PBEsol bands with spin–orbit coupling of a film, in VASP (5 atoms): 3,098 s on 16 vCPUs (AMD EPYC)."]}